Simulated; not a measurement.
{"formula": "Ga3AlO6", "space_group": "P-1", "property": "core-level binding energy in X-ray photoemission", "of": {"line": "Al 2p3/2"}, "method": {"name": "HSE06 without the valence electrons' spin–orbit coupling, with a core electron taken out of one atom in a supercell of 80 atoms, and the valence electrons relaxed (ΔSCF)", "program": "dft", "known_error": "In our tests without moments, this calculation in HSE06 missed 25 measured lines of B to Ti by 0.45 eV on average, mostly on the low side."}, "notes": ["The hole leaves the supercell charged. The DFT code adds 0.62 eV for its periodic images, with the electrons' permittivity of 3.5 to 3.6 that it gives in r²SCAN.", "Counted from the valence band's top, an energy tells as much of that top as of the atom's charge, and a spectrum that is counted from the Fermi level would lie higher.", "The energies are the calculation's own, with no measured line to set their scale. In the supercell, the DFT code's search for a lower state of the electrons was off. Satellites, vibrations and surfaces are left out.", "The remaining notes are on the crystal's structure and ground state.", "The gap in r²SCAN is typically 20 to 30% too narrow, by our tests."], "structure": {"cell": {"a": 6.001, "b": 6.244, "c": 6.498, "alpha": 71.31, "beta": 62.51, "gamma": 76.06}, "sites": [["Ga", "2i", 0.0764, 0.3186, 0.1892], ["Ga", "2i", 0.1054, 0.1787, 0.7049], ["Ga", "2i", 0.401, 0.8149, 0.2957], ["Al", "2i", 0.4206, 0.6808, 0.8207], ["O", "2i", 0.0618, 0.6551, 0.0613], ["O", "2i", 0.1294, 0.9929, 0.248], ["O", "2i", 0.2335, 0.3286, 0.3884], ["O", "2i", 0.2851, 0.6709, 0.6145], ["O", "2i", 0.3706, 0.998, 0.7633], ["O", "2i", 0.4497, 0.352, 0.9365]], "relaxed_in": "r²SCAN", "starting_structure": "an ordered model of a disordered alloy, made by putting other elements into a structure from the Materials Project or the Crystallography Open Database and relaxing it with the learned potential PET-OMat"}, "values": {"binding_energy_from_the_valence_band_top_eV": 71.07, "counted_from": "the valence band's top"}, "ground_state": {"method": "r²SCAN", "program": "dft", "energy_above_hull_meV_per_atom": 3, "magnetic_order": "none"}, "notes_on_the_results": {"notes": ["The same calculation in plain r²SCAN gives 73.51 eV. Part of that difference is the core's own, and alike in all of the element's crystals."]}, "run_times": {"this_property": ["HSE06 single point (20 atoms, 32 k-points): 20 s on 16 vCPUs (AMD EPYC).", "r²SCAN DFPT permittivity and Born charges with their ground state (20 atoms, 48 k-points, further k-points of its own for the field's response): 1.7 min on 4 vCPUs (Intel Xeon Platinum 8259CL).", "pydefect, image-charge correction: 2 s on 4 vCPUs (Intel Xeon).", "HSE06 ΔSCF core-level binding energy from a ground state and a spin-polarised core-hole run (80 atoms, 8 k-points): 44 min on 32 vCPUs (AMD EPYC).", "r²SCAN single point (20 atoms, 32 k-points): 9 s on 4 vCPUs (AMD EPYC).", "r²SCAN ΔSCF core-level binding energy from a ground state and a spin-polarised core-hole run (80 atoms, 8 k-points): 95 s on 16 vCPUs (AMD EPYC).", "Together these used 24 vCPU-hours."]}}